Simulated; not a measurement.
{"material": "amorphous SiO₂/largely crystalline HfO₂ with an oxide layer of 75% Sn and 25% Sc", "family": "dipole layers between amorphous silica and largely crystalline hafnia", "design": {"dopant": "Sc", "codopant": "Sn", "share": 75}, "added_cations_1e14_per_cm2": {"Sc": 1.81, "Sn": 5.44}, "method": "Learned potentials made this structure. NEP89 quenched the two films, and PET-MAD relaxed them, and then, with every mass set to 25 u, melted the middle of the stack at 5000 K, held it at 3200 K for 4.5 ps, cooled it to 1400 K in 9 ps and then to 100 K, and relaxed it. r²SCAN at 500 eV (PAW, Γ point, dipole correction) then relaxed it for up to 12 steps, towards 0.12 eV/Å. Atoms tagged 0 stayed where the potentials put them, and those tagged 2 moved as one body. The undoped stacks' and crystalline oxides' values were calculated beforehand in the DFT code, with the same PAW files. A threshold shift is the vacuum step of a blank, which is the same stack with a layer of HfO₂, less this stack's.", "check_against_measurements": "This method missed its check: for six elements, differences between mean shifts were 0.32 V off, where 0.25 was allowed and predicting no change gives 0.44. That supports a large change's direction, and not its size. The other quantities are unchecked. Measured with Sc alone, in other stacks: −0.05 V for a whole film of its oxide, with fixed charge taken out (Adachi et al., ECS Transactions 11(4), 157, 2007). No measured shift was compared for Sn.", "limits": "There is no silicon channel, gate metal or fixed charge, and the layer was put at the interface by hand. The potentials have no explicit long-range electrostatics. PET-MAD's energies favour large dipoles more than r²SCAN's do, so it probably exaggerates differences between layers. The slab's free faces can set its gap. The melt's height is fixed by an assumed volume for each oxide, which the added thickness mostly repeats.", "note": "This is one small glass. Its step scatters from glass to glass by 0.6 to 1.2 V, depending on the layer, so only the mean of many is a prediction. A state's shares are as the DFT code divides it among the atoms, and another division would give other shares.", "zero_of_the_shifts": "The blank only adds HfO₂ to HfO₂, which should shift nothing, yet its vacuum step lies 0.26 ± 0.05 V from that of the stack with no layer, for an unknown cause. So the zero of these shifts is unsure by about that much, and those from the blank were mostly more negative than the measured ones. This layer's mean shift is negative from the blank and positive from the stack with no layer, so the calculation doesn't show which way it moves a threshold.", "threshold_shift_of_all_cells_V": {"mean": -0.063, "standard_error": 0.071, "cells": 120, "mean_from_the_stack_with_no_layer": 0.221}, "r2SCAN": {"vacuum_step_hafnia_less_silica_eV": -1.687, "slab_gap_eV": 3.093, "highest_filled_state_shares": {"O": 0.95, "Si": 0.02, "Hf": 0.02, "Sn": 0.01, "Sc": 0.0}, "lowest_empty_state_shares": {"O": 0.58, "Si": 0.01, "Hf": 0.05, "Sn": 0.34, "Sc": 0.01}, "threshold_shift_V": 0.138, "largest_force_left_eV_per_angstrom": 0.274, "dopants": {"Sc": {"effective_coordination_number": 4.74, "oxygen_bond_angstrom": 2.03, "share_of_its_oxygens_on_Si": 0.0, "share_of_its_oxygens_on_Hf": 0.7}, "Sn": {"effective_coordination_number": 4.34, "oxygen_bond_angstrom": 1.988, "share_of_its_oxygens_on_Si": 0.38, "share_of_its_oxygens_on_Hf": 0.5}}, "Si_O_Si_bridges": 43, "oxygens_on_one_Si": 10, "O_O_bonds": 0}, "structure_from_the_learned_potentials": {"cell_angstrom": [10.5, 10.5, 29.0], "elements": "O O Si O O O O O O O Si O O O Si Si O O Si Si O O Si Si O O Si O Si Si O Si Si Si Si Si O Si Si O Si O Si O O O O O Si O O O O O O Si O O O O O O O Si O O Si O O O O O Hf O O Hf O O O O O Hf Hf Hf O Hf O O O O Hf O O O Hf O O Hf Hf O O O O O O O Hf O O O Hf Hf Hf O O O O O O O O Hf O O O Hf Hf Hf O Hf O Hf O O Hf O O O O Hf Hf Hf O O Sn Sn O Sn O O O O O O O Sc O O O O Sn O O Sn Sc Sn O", "tags": "01011101001011010000100101111100011100000000010100001111011111011111100021121221221111222221221111221121121221112112212122112112122221121122122111111111111111111111111", "positions_angstrom": [[8.918, 8.432, 8.197], [3.237, 0.0, 12.105], [9.775, 1.052, 6.964], [7.73, 10.102, 9.95], [9.63, 8.421, 10.654], [5.436, 0.826, 10.823], [4.837, 8.443, 7.795], [7.895, 8.199, 12.627], [6.283, 1.078, 8.411], [0.777, 1.049, 6.376], [6.57, 7.852, 11.709], [5.702, 6.305, 5.367], [0.876, 0.509, 10.925], [4.571, 6.681, 9.782], [7.134, 6.383, 6.239], [1.94, 0.994, 12.066], [3.78, 4.45, 5.112], [2.109, 9.531, 5.252], [1.842, 8.138, 6.093], [5.511, 2.351, 7.766], [5.971, 9.919, 15.356], [2.535, 3.349, 7.066], [4.111, 5.93, 5.763], [8.696, 3.347, 10.196], [6.579, 3.515, 7.543], [0.232, 8.491, 12.991], [0.449, 1.501, 9.726], [2.975, 7.32, 12.009], [9.482, 7.9, 12.179], [8.37, 8.646, 9.679], [4.159, 5.885, 7.387], [8.142, 3.76, 7.265], [2.794, 3.078, 8.635], [3.475, 6.502, 16.229], [2.437, 4.046, 11.279], [10.466, 5.155, 12.951], [8.94, 2.442, 6.664], [2.239, 0.499, 5.95], [9.228, 8.556, 6.607], [8.087, 7.658, 5.837], [5.133, 6.892, 8.23], [8.111, 5.044, 6.24], [3.501, 2.99, 5.801], [4.367, 2.756, 8.834], [4.866, 2.257, 6.291], [10.2, 2.771, 10.416], [2.849, 6.98, 5.444], [3.774, 4.856, 11.682], [3.508, 9.333, 8.125], [3.264, 0.193, 7.231], [6.653, 6.576, 7.782], [2.259, 8.384, 7.662], [7.182, 7.652, 10.197], [9.588, 6.286, 12.247], [2.518, 2.49, 11.713], [4.411, 10.094, 11.068], [0.204, 7.961, 6.15], [2.333, 4.232, 9.662], [7.641, 2.147, 10.335], [5.68, 6.56, 12.113], [5.413, 8.998, 11.701], [3.52, 7.081, 14.751], [8.663, 4.085, 8.776], [6.777, 0.879, 9.928], [3.64, 9.701, 9.687], [8.232, 4.345, 11.359], [4.204, 6.409, 11.395], [1.838, 1.833, 8.994], [1.127, 4.68, 11.965], [9.102, 10.183, 6.355], [2.8, 1.732, 5.019], [9.939, 0.973, 8.584], [10.402, 7.961, 23.554], [5.248, 10.381, 20.337], [4.922, 5.703, 16.495], [6.902, 2.714, 23.557], [1.532, 5.08, 20.316], [1.655, 4.007, 23.929], [3.402, 1.238, 22.167], [2.009, 5.761, 16.531], [10.4, 9.213, 21.971], [3.402, 2.712, 23.555], [5.109, 1.099, 18.692], [0.025, 8.762, 19.96], [3.504, 7.373, 17.665], [10.471, 9.182, 16.626], [8.652, 1.568, 23.981], [3.402, 6.489, 22.169], [6.903, 6.488, 22.169], [8.651, 9.257, 23.929], [8.652, 5.376, 22.456], [8.683, 7.801, 19.827], [10.403, 6.491, 22.165], [1.651, 1.566, 23.979], [1.725, 1.012, 18.618], [0.017, 10.071, 18.506], [6.689, 10.093, 18.257], [10.398, 3.645, 19.812], [3.402, 7.962, 23.556], [5.152, 1.566, 23.98], [1.799, 7.763, 19.947], [8.794, 7.937, 16.367], [10.402, 1.24, 22.168], [6.066, 2.643, 16.144], [5.115, 7.807, 19.934], [5.153, 6.816, 23.981], [5.167, 6.261, 18.624], [6.901, 9.212, 21.972], [10.401, 3.963, 21.974], [1.311, 0.428, 16.617], [6.872, 8.869, 19.873], [8.703, 1.033, 18.632], [6.904, 7.961, 23.556], [0.106, 4.966, 18.138], [10.368, 2.146, 18.36], [5.148, 4.007, 23.929], [8.649, 4.008, 23.931], [8.809, 0.062, 16.699], [6.902, 1.239, 22.169], [3.474, 10.302, 18.402], [8.654, 6.816, 23.981], [5.152, 0.126, 22.456], [0.074, 7.516, 18.077], [6.968, 1.96, 13.363], [3.402, 3.962, 21.971], [3.379, 3.58, 19.913], [6.965, 3.638, 19.867], [1.651, 0.126, 22.454], [8.724, 5.12, 16.45], [5.152, 5.376, 22.457], [5.151, 9.256, 23.929], [8.651, 0.127, 22.456], [6.902, 3.961, 21.973], [6.763, 4.983, 14.25], [1.751, 6.233, 18.611], [1.65, 9.257, 23.927], [8.698, 2.579, 20.202], [8.669, 5.135, 20.012], [3.402, 9.211, 21.972], [10.402, 2.712, 23.557], [8.701, 6.377, 18.245], [1.651, 5.377, 22.457], [1.651, 6.816, 23.981], [1.648, 10.328, 20.344], [7.278, 9.187, 16.513], [1.886, 7.615, 13.729], [0.733, 5.871, 14.235], [6.612, 4.496, 16.133], [1.101, 3.143, 15.825], [3.453, 5.076, 18.646], [1.638, 2.537, 20.087], [6.863, 7.482, 18.047], [5.348, 5.112, 20.322], [6.801, 4.908, 18.155], [3.41, 2.258, 18.29], [5.687, 1.313, 14.742], [9.611, 4.026, 13.754], [3.778, 1.591, 14.678], [1.14, 0.977, 13.458], [6.977, 2.091, 18.486], [7.69, 3.704, 13.118], [1.276, 8.49, 15.409], [5.15, 2.561, 20.125], [1.942, 1.547, 15.144], [3.442, 9.039, 19.909], [0.19, 4.802, 15.971], [8.561, 10.324, 20.272]]}, "structure_after_r2SCAN": {"cell_angstrom": [10.5, 10.5, 29.0], "elements": "O O Si O O O O O O O Si O O O Si Si O O Si Si O O Si Si O O Si O Si Si O Si Si Si Si Si O Si Si O Si O Si O O O O O Si O O O O O O Si O O O O O O O Si O O Si O O O O O Hf O O Hf O O O O O Hf Hf Hf O Hf O O O O Hf O O O Hf O O Hf Hf O O O O O O O Hf O O O Hf Hf Hf O O O O O O O O Hf O O O Hf Hf Hf O Hf O Hf O O Hf O O O O Hf Hf Hf O O Sn Sn O Sn O O O O O O O Sc O O O O Sn O O Sn Sc Sn O", "tags": "01011101001011010000100101111100011100000000010100001111011111011111100021121221221111222221221111221121121221112112212122112112122221121122122111111111111111111111111", "positions_angstrom": [[8.918, 8.432, 8.197], [3.283, -0.088, 12.122], [9.775, 1.052, 6.964], [7.813, 10.169, 9.963], [9.769, 8.521, 10.637], [5.482, 0.812, 10.846], [4.837, 8.443, 7.795], [8.119, 8.196, 12.632], [6.283, 1.078, 8.411], [0.777, 1.049, 6.376], [6.755, 7.879, 11.748], [5.702, 6.305, 5.367], [0.928, 0.592, 10.988], [4.705, 6.684, 9.796], [7.134, 6.383, 6.239], [2.084, 1.043, 12.051], [3.78, 4.45, 5.112], [2.109, 9.531, 5.252], [1.842, 8.138, 6.093], [5.511, 2.351, 7.766], [6.581, 10.299, 15.545], [2.535, 3.349, 7.066], [4.111, 5.93, 5.763], [8.695, 3.398, 10.22], [6.579, 3.515, 7.543], [0.49, 8.622, 12.945], [0.439, 1.522, 9.747], [3.208, 7.314, 11.988], [9.735, 7.985, 12.167], [8.47, 8.713, 9.697], [4.159, 5.885, 7.387], [8.142, 3.76, 7.265], [2.794, 3.078, 8.635], [4.164, 7.039, 16.152], [2.692, 4.045, 11.258], [10.917, 5.362, 13.038], [8.94, 2.442, 6.664], [2.239, 0.499, 5.95], [9.228, 8.556, 6.607], [8.087, 7.658, 5.837], [5.133, 6.892, 8.23], [8.111, 5.044, 6.24], [3.501, 2.99, 5.801], [4.367, 2.756, 8.834], [4.866, 2.257, 6.291], [10.184, 2.781, 10.444], [2.849, 6.98, 5.444], [4.056, 4.821, 11.625], [3.508, 9.333, 8.125], [3.264, 0.193, 7.231], [6.653, 6.576, 7.782], [2.259, 8.384, 7.662], [7.32, 7.696, 10.227], [9.958, 6.37, 12.244], [2.768, 2.463, 11.604], [4.493, 10.049, 11.08], [0.204, 7.961, 6.15], [2.417, 4.258, 9.668], [7.602, 2.228, 10.361], [5.894, 6.561, 12.137], [5.547, 8.995, 11.727], [4.037, 7.571, 14.659], [8.663, 4.085, 8.776], [6.809, 0.916, 9.928], [3.695, 9.688, 9.698], [8.319, 4.449, 11.376], [4.431, 6.392, 11.399], [1.814, 1.861, 8.994], [1.483, 4.698, 12.072], [9.102, 10.183, 6.355], [2.8, 1.732, 5.019], [9.939, 0.973, 8.584], [11.269, 8.617, 23.571], [6.112, 11.059, 20.332], [5.59, 6.22, 16.451], [7.768, 3.369, 23.573], [2.383, 5.729, 20.348], [2.521, 4.662, 23.945], [4.268, 1.894, 22.184], [2.722, 6.298, 16.54], [11.267, 9.868, 21.987], [4.268, 3.368, 23.571], [5.953, 1.854, 18.56], [0.835, 9.401, 19.975], [4.246, 7.953, 17.564], [11.243, 9.772, 16.638], [9.519, 2.223, 23.998], [4.268, 7.145, 22.186], [7.77, 7.144, 22.185], [9.517, 9.912, 23.945], [9.519, 6.032, 22.472], [9.496, 8.464, 19.78], [11.269, 7.146, 22.182], [2.517, 2.221, 23.996], [2.558, 1.656, 18.616], [0.821, 10.711, 18.529], [7.573, 10.775, 18.289], [11.238, 4.274, 19.85], [4.269, 8.618, 23.572], [6.018, 2.222, 23.997], [2.641, 8.441, 19.913], [9.571, 8.489, 16.424], [11.268, 1.895, 22.185], [6.299, 2.894, 16.481], [5.91, 8.48, 19.881], [6.019, 7.472, 23.997], [5.941, 6.913, 18.6], [7.768, 9.867, 21.989], [11.268, 4.619, 21.991], [2.11, 0.966, 16.622], [7.671, 9.542, 19.905], [9.563, 1.667, 18.665], [7.77, 8.617, 23.572], [0.968, 5.561, 18.201], [11.211, 2.801, 18.339], [6.014, 4.662, 23.946], [9.515, 4.664, 23.947], [9.61, 0.616, 16.67], [7.769, 1.895, 22.185], [4.347, 10.995, 18.373], [9.521, 7.471, 23.998], [6.018, 0.781, 22.472], [0.896, 8.133, 18.068], [7.531, 2.203, 13.652], [4.268, 4.618, 21.987], [4.188, 4.22, 19.942], [7.837, 4.304, 19.89], [2.517, 0.782, 22.47], [9.537, 5.634, 16.547], [6.018, 6.032, 22.473], [6.018, 9.912, 23.946], [9.517, 0.783, 22.472], [7.768, 4.617, 21.989], [7.298, 5.161, 14.444], [2.572, 6.875, 18.626], [2.516, 9.912, 23.943], [9.561, 3.19, 20.243], [9.462, 5.762, 19.978], [4.268, 9.866, 21.988], [11.268, 3.368, 23.573], [9.513, 7.038, 18.138], [2.518, 6.032, 22.473], [2.517, 7.472, 23.997], [2.511, 10.995, 20.343], [8.059, 9.752, 16.594], [2.285, 7.956, 13.668], [1.217, 6.196, 14.236], [7.044, 4.74, 16.301], [1.904, 3.694, 15.617], [4.268, 5.714, 18.681], [2.455, 3.165, 20.127], [7.646, 8.105, 18.03], [6.214, 5.81, 20.334], [7.474, 5.48, 18.12], [4.174, 2.944, 18.313], [6.131, 1.603, 14.855], [10.073, 4.236, 13.832], [4.293, 1.93, 14.402], [1.432, 1.221, 13.518], [7.913, 2.815, 18.444], [8.207, 3.928, 13.238], [1.844, 9.089, 15.222], [6.003, 3.243, 20.042], [2.487, 1.969, 14.989], [4.294, 9.764, 19.927], [0.956, 5.267, 16.102], [9.423, 10.971, 20.311]]}, "run_times": ["melt and quench of 2 cells with the learned potential PET-MAD, 64 runs (167 atoms): 2,119 to 5,516 s each on 4 vCPUs (AMD EPYC, Intel Xeon).", "r²SCAN relaxation, 127 runs (167 atoms): 116 to 1,240 s each on 16 vCPUs (AMD EPYC, Intel Xeon).", "HSE06 single point, 4 runs (167 atoms): 439 to 842 s each on 16 vCPUs (AMD EPYC, Intel Xeon)."]}